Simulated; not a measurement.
{"material": "amorphous Nb₀.₇Ti₀.₃O₂.₃₅ on 4H-SiC", "family": "amorphous insulators on GaN and silicon carbide", "design": {"channel": "4H-SiC", "host": "Nb", "guest": "Ti", "share": 0.3, "nitrogen": 0}, "what": "one periodic stack of amorphous Nb₀.₇Ti₀.₃O₂.₃₅ and 4H-SiC(0001), with two interfaces", "formula": "Nb20Ti8C120H24O78Si120", "method": "Quenched from the melt with the learned potential PET-MAD, and partly relaxed in r²SCAN with the channel's inner planes held. The barriers use this stack's line-up, HSE06 edges for the channel, and dielectric-dependent PBE0 edges for the vibrating glass. The channel is two mirrored halves, whose backs are capped with hydrogen and face each other across a gap.", "check_against_measurements": {"summary": "Barriers for holes were compared with 18 photoemission values from three groups, mostly of simple oxides on GaN. A change of insulator within one group's values was 0.63 eV off, against 1.03 eV for predicting no change, but among the metal oxides alone it was hardly better than predicting no change. Barriers for electrons failed the same check (1.6 eV off, no better than no change), and oxynitrides, the interface's own dipole and the other properties are unchecked.", "properties": {"barrier for holes": {"bar": "missed, with an error in a change of 0.63 eV, where 0.5 was allowed and predicting no change gives 1.03", "least_change_taken_as_resolved": "0.65 eV"}}, "failed": {"barrier for electrons": "an error in a change of 1.63 eV, against a bar of 0.50 and 1.60 for predicting no change"}}, "known_limit": "Against 12 measured cases on GaN and SiC, ten of this method's conduction edges were within about 0.8 eV, as often high as low. MgO's was about 3 eV too low, and that of an oxide of Al and Ti 1.5 eV too high. So a change in the barrier for electrons between insulators was no better than predicting none.", "caveats": ["By our own rule, a cell is partly crystallised if its cations' strongest Bragg peak is over half a perfect crystal's. Glassy ones have 0.15 to 0.4 of it, and some lie between.", "The hybrid's gaps of these glasses can miss those of real films by about 2 eV either way. Silica's is 9.9 eV against a measured 8.9 (Afanas'ev and Stesmans, 2000), and MgO's barriers on GaN are 2.3 eV for holes and 0.1 for electrons, against a measured 1.2 and 2.8 (Supardan and colleagues, 2019)."], "quench_ps": 13.8, "partly_crystallised": false, "strongest_bragg_peak_of_the_cations": 0.345, "barriers_ev": {"electrons": -0.326, "holes": 2.501}, "r2scan_gap_at_one_k_point_ev": 1.714, "largest_force_left_ev_angstrom": 0.543, "structure_from_learned_potential": {"lattice_angstrom": [[9.228, 5.328, 0.0], [-9.228, 5.328, 0.0], [0.0, 0.0, 46.249]], "sites_fractional": [["Si", 0.0009, 0.5078, 0.5927], ["Si", 0.1655, 0.8414, 0.5932], ["Si", 0.0003, 0.0039, 0.5917], ["Si", 0.1677, 0.338, 0.5933], ["Si", 0.3266, 0.6692, 0.5943], ["Si", 0.3381, 0.1686, 0.5939], ["Si", 0.4968, 0.5015, 0.5931], ["Si", 0.6647, 0.839, 0.5934], ["Si", 0.502, 0.0047, 0.5931], ["Si", 0.6709, 0.3382, 0.5924], ["Si", 0.8253, 0.6665, 0.5899], ["Si", 0.8407, 0.1726, 0.5918], ["C", 0.1651, 0.6733, 0.5793], ["C", 0.3353, 0.0034, 0.579], ["C", 0.1703, 0.1708, 0.5798], ["C", 0.3321, 0.5044, 0.5796], ["C", 0.4963, 0.8351, 0.58], ["C", 0.5017, 0.3365, 0.5796], ["C", 0.6602, 0.6701, 0.5787], ["C", 0.8334, 0.0023, 0.5785], ["C", 0.6699, 0.1698, 0.5794], ["C", 0.8347, 0.5032, 0.5777], ["C", 0.9971, 0.8356, 0.5788], ["C", 0.0039, 0.3418, 0.5788], ["Si", 0.1664, 0.6679, 0.5385], ["Si", 0.3337, 0.0005, 0.5384], ["Si", 0.1678, 0.1676, 0.5386], ["Si", 0.3331, 0.5009, 0.5387], ["Si", 0.4989, 0.8332, 0.5388], ["Si", 0.5, 0.3337, 0.5386], ["Si", 0.6648, 0.6672, 0.5381], ["Si", 0.8331, 0.0, 0.538], ["Si", 0.6671, 0.167, 0.5384], ["Si", 0.8339, 0.5001, 0.5377], ["Si", 0.9998, 0.8338, 0.5381], ["Si", 0.0009, 0.3352, 0.5382], ["C", 0.1667, 0.5, 0.5246], ["C", 0.3333, 0.8333, 0.5246], ["C", 0.1667, 1.0, 0.5246], ["C", 0.3333, 0.3333, 0.5246], ["C", 0.5, 0.6667, 0.5246], ["C", 0.5, 0.1667, 0.5246], ["C", 0.6667, 0.5, 0.5246], ["C", 0.8333, 0.8333, 0.5246], ["C", 0.6667, 1.0, 0.5246], ["C", 0.8333, 0.3333, 0.5246], ["C", 0.0, 0.6667, 0.5246], ["C", 0.0, 0.1667, 0.5246], ["Si", 0.1667, 0.5, 0.4837], ["Si", 0.3333, 0.8333, 0.4837], ["Si", 0.1667, 1.0, 0.4837], ["Si", 0.3333, 0.3333, 0.4837], ["Si", 0.5, 0.6667, 0.4837], ["Si", 0.5, 0.1667, 0.4837], ["Si", 0.6667, 0.5, 0.4837], ["Si", 0.8333, 0.8333, 0.4837], ["Si", 0.6667, 1.0, 0.4837], ["Si", 0.8333, 0.3333, 0.4837], ["Si", 0.0, 0.6667, 0.4837], ["Si", 0.0, 0.1667, 0.4837], ["C", 0.1667, 0.6667, 0.47], ["C", 0.3333, 0.0, 0.47], ["C", 0.1667, 0.1667, 0.47], ["C", 0.3333, 0.5, 0.47], ["C", 0.5, 0.8333, 0.47], ["C", 0.5, 0.3333, 0.47], ["C", 0.6667, 0.6667, 0.47], ["C", 0.8333, 0.0, 0.47], ["C", 0.6667, 0.1667, 0.47], ["C", 0.8333, 0.5, 0.47], ["C", 0.0, 0.8333, 0.47], ["C", 0.0, 0.3333, 0.47], ["Si", 0.1667, 0.6667, 0.4292], ["Si", 0.3333, 0.0, 0.4292], ["Si", 0.1667, 0.1667, 0.4292], ["Si", 0.3333, 0.5, 0.4292], ["Si", 0.5, 0.8333, 0.4292], ["Si", 0.5, 0.3333, 0.4292], ["Si", 0.6667, 0.6667, 0.4292], ["Si", 0.8333, 0.0, 0.4292], ["Si", 0.6667, 0.1667, 0.4292], ["Si", 0.8333, 0.5, 0.4292], ["Si", 0.0, 0.8333, 0.4292], ["Si", 0.0, 0.3333, 0.4292], ["C", 1.0, 0.5, 0.4157], ["C", 0.1667, 0.8333, 0.4157], ["C", 0.0, 0.0, 0.4157], ["C", 0.1667, 0.3333, 0.4157], ["C", 0.3333, 0.6667, 0.4157], ["C", 0.3333, 0.1667, 0.4157], ["C", 0.5, 0.5, 0.4157], ["C", 0.6667, 0.8333, 0.4157], ["C", 0.5, 1.0, 0.4157], ["C", 0.6667, 0.3333, 0.4157], ["C", 0.8333, 0.6667, 0.4157], ["C", 0.8333, 0.1667, 0.4157], ["Si", 1.0, 0.5, 0.3748], ["Si", 0.1667, 0.8333, 0.3748], ["Si", 0.0, 0.0, 0.3748], ["Si", 0.1667, 0.3333, 0.3748], ["Si", 0.3333, 0.6667, 0.3748], ["Si", 0.3333, 0.1667, 0.3748], ["Si", 0.5, 0.5, 0.3748], ["Si", 0.6667, 0.8333, 0.3748], ["Si", 0.5, 1.0, 0.3748], ["Si", 0.6667, 0.3333, 0.3748], ["Si", 0.8333, 0.6667, 0.3748], ["Si", 0.8333, 0.1667, 0.3748], ["C", 0.1667, 0.6667, 0.3611], ["C", 0.3333, 0.0, 0.3611], ["C", 0.1667, 0.1667, 0.3611], ["C", 0.3333, 0.5, 0.3611], ["C", 0.5, 0.8333, 0.3611], ["C", 0.5, 0.3333, 0.3611], ["C", 0.6667, 0.6667, 0.3611], ["C", 0.8333, 0.0, 0.3611], ["C", 0.6667, 0.1667, 0.3611], ["C", 0.8333, 0.5, 0.3611], ["C", 0.0, 0.8333, 0.3611], ["C", 0.0, 0.3333, 0.3611], ["H", 0.1667, 0.6667, 0.338], ["H", 0.3333, 0.0, 0.338], ["H", 0.1667, 0.1667, 0.338], ["H", 0.3333, 0.5, 0.338], ["H", 0.5, 0.8333, 0.338], ["H", 0.5, 0.3333, 0.338], ["H", 0.6667, 0.6667, 0.338], ["H", 0.8333, 0.0, 0.338], ["H", 0.6667, 0.1667, 0.338], ["H", 0.8333, 0.5, 0.338], ["H", 0.0, 0.8333, 0.338], ["H", 0.0, 0.3333, 0.338], ["Si", 0.0003, 0.5028, 0.0001], ["Si", 0.1653, 0.8339, 0.9996], ["Si", 0.9986, 0.0001, 0.9999], ["Si", 0.166, 0.3377, 0.0005], ["Si", 0.3304, 0.6685, 0.0012], ["Si", 0.334, 0.1673, 0.0003], ["Si", 0.4945, 0.5044, 0.998], ["Si", 0.6679, 0.8407, 0.9998], ["Si", 0.5004, 0.0029, 0.0008], ["Si", 0.6662, 0.3374, 0.0002], ["Si", 0.8365, 0.674, 0.9979], ["Si", 0.832, 0.1683, 0.0002], ["C", 0.1647, 0.6689, 0.0143], ["C", 0.3323, 0.0002, 0.0136], ["C", 0.1667, 0.1688, 0.0125], ["C", 0.332, 0.5027, 0.0144], ["C", 0.4991, 0.8358, 0.0137], ["C", 0.4991, 0.3382, 0.0128], ["C", 0.6662, 0.6695, 0.0114], ["C", 0.8351, 0.0038, 0.0141], ["C", 0.6663, 0.1706, 0.014], ["C", 0.833, 0.5042, 0.0123], ["C", 0.0006, 0.8356, 0.0137], ["C", 0.9983, 0.3352, 0.0134], ["Si", 0.1662, 0.6671, 0.0546], ["Si", 0.3329, 0.9996, 0.0544], ["Si", 0.1666, 0.1669, 0.054], ["Si", 0.3334, 0.5004, 0.0546], ["Si", 0.4999, 0.8337, 0.0545], ["Si", 0.4999, 0.3346, 0.054], ["Si", 0.6666, 0.667, 0.0534], ["Si", 0.8338, 0.0005, 0.0545], ["Si", 0.6666, 0.1674, 0.0546], ["Si", 0.8333, 0.5011, 0.0539], ["Si", 0.9999, 0.8334, 0.0543], ["Si", 0.9997, 0.3337, 0.0543], ["C", 0.1667, 0.5, 0.0679], ["C", 0.3333, 0.8333, 0.0679], ["C", 0.1667, 1.0, 0.0679], ["C", 0.3333, 0.3333, 0.0679], ["C", 0.5, 0.6667, 0.0679], ["C", 0.5, 0.1667, 0.0679], ["C", 0.6667, 0.5, 0.0679], ["C", 0.8333, 0.8333, 0.0679], ["C", 0.6667, 1.0, 0.0679], ["C", 0.8333, 0.3333, 0.0679], ["C", 0.0, 0.6667, 0.0679], ["C", 0.0, 0.1667, 0.0679], ["Si", 0.1667, 0.5, 0.1089], ["Si", 0.3333, 0.8333, 0.1089], ["Si", 0.1667, 1.0, 0.1089], ["Si", 0.3333, 0.3333, 0.1089], ["Si", 0.5, 0.6667, 0.1089], ["Si", 0.5, 0.1667, 0.1089], ["Si", 0.6667, 0.5, 0.1089], ["Si", 0.8333, 0.8333, 0.1089], ["Si", 0.6667, 1.0, 0.1089], ["Si", 0.8333, 0.3333, 0.1089], ["Si", 0.0, 0.6667, 0.1089], ["Si", 0.0, 0.1667, 0.1089], ["C", 0.1667, 0.6667, 0.1225], ["C", 0.3333, 0.0, 0.1225], ["C", 0.1667, 0.1667, 0.1225], ["C", 0.3333, 0.5, 0.1225], ["C", 0.5, 0.8333, 0.1225], ["C", 0.5, 0.3333, 0.1225], ["C", 0.6667, 0.6667, 0.1225], ["C", 0.8333, 0.0, 0.1225], ["C", 0.6667, 0.1667, 0.1225], ["C", 0.8333, 0.5, 0.1225], ["C", 0.0, 0.8333, 0.1225], ["C", 0.0, 0.3333, 0.1225], ["Si", 0.1667, 0.6667, 0.1633], ["Si", 0.3333, 0.0, 0.1633], ["Si", 0.1667, 0.1667, 0.1633], ["Si", 0.3333, 0.5, 0.1633], ["Si", 0.5, 0.8333, 0.1633], ["Si", 0.5, 0.3333, 0.1633], ["Si", 0.6667, 0.6667, 0.1633], ["Si", 0.8333, 0.0, 0.1633], ["Si", 0.6667, 0.1667, 0.1633], ["Si", 0.8333, 0.5, 0.1633], ["Si", 0.0, 0.8333, 0.1633], ["Si", 0.0, 0.3333, 0.1633], ["C", 1.0, 0.5, 0.1768], ["C", 0.1667, 0.8333, 0.1768], ["C", 0.0, 0.0, 0.1768], ["C", 0.1667, 0.3333, 0.1768], ["C", 0.3333, 0.6667, 0.1768], ["C", 0.3333, 0.1667, 0.1768], ["C", 0.5, 0.5, 0.1768], ["C", 0.6667, 0.8333, 0.1768], ["C", 0.5, 1.0, 0.1768], ["C", 0.6667, 0.3333, 0.1768], ["C", 0.8333, 0.6667, 0.1768], ["C", 0.8333, 0.1667, 0.1768], ["Si", 1.0, 0.5, 0.2178], ["Si", 0.1667, 0.8333, 0.2178], ["Si", 0.0, 0.0, 0.2178], ["Si", 0.1667, 0.3333, 0.2178], ["Si", 0.3333, 0.6667, 0.2178], ["Si", 0.3333, 0.1667, 0.2178], ["Si", 0.5, 0.5, 0.2178], ["Si", 0.6667, 0.8333, 0.2178], ["Si", 0.5, 1.0, 0.2178], ["Si", 0.6667, 0.3333, 0.2178], ["Si", 0.8333, 0.6667, 0.2178], ["Si", 0.8333, 0.1667, 0.2178], ["C", 0.1667, 0.6667, 0.2314], ["C", 0.3333, 0.0, 0.2314], ["C", 0.1667, 0.1667, 0.2314], ["C", 0.3333, 0.5, 0.2314], ["C", 0.5, 0.8333, 0.2314], ["C", 0.5, 0.3333, 0.2314], ["C", 0.6667, 0.6667, 0.2314], ["C", 0.8333, 0.0, 0.2314], ["C", 0.6667, 0.1667, 0.2314], ["C", 0.8333, 0.5, 0.2314], ["C", 0.0, 0.8333, 0.2314], ["C", 0.0, 0.3333, 0.2314], ["H", 0.1667, 0.6667, 0.2545], ["H", 0.3333, 0.0, 0.2545], ["H", 0.1667, 0.1667, 0.2545], ["H", 0.3333, 0.5, 0.2545], ["H", 0.5, 0.8333, 0.2545], ["H", 0.5, 0.3333, 0.2545], ["H", 0.6667, 0.6667, 0.2545], ["H", 0.8333, 0.0, 0.2545], ["H", 0.6667, 0.1667, 0.2545], ["H", 0.8333, 0.5, 0.2545], ["H", 0.0, 0.8333, 0.2545], ["H", 0.0, 0.3333, 0.2545], ["O", 0.5337, 0.8549, 0.8596], ["O", 0.31, 0.2551, 0.8529], ["Nb", 0.4862, 0.8965, 0.7664], ["Nb", 0.374, 0.4236, 0.6646], ["O", 0.7649, 0.4659, 0.736], ["Nb", 0.932, 0.2286, 0.875], ["O", 0.4662, 0.5052, 0.9629], ["O", 0.9818, 0.4105, 0.8858], ["O", 0.4587, 0.0677, 0.8358], ["O", 0.6276, 0.9823, 0.7999], ["O", 0.0777, 0.0396, 0.8239], ["O", 0.7594, 0.454, 0.6812], ["O", 0.5022, 0.2292, 0.6841], ["O", 0.6919, 0.3539, 0.6274], ["Ti", 0.8297, 0.5225, 0.6465], ["O", 0.0104, 0.5118, 0.9646], ["O", 0.6627, 0.8552, 0.6283], ["O", 0.3802, 0.5704, 0.7433], ["O", 0.0973, 0.5125, 0.7858], ["O", 0.5263, 0.4998, 0.6954], ["O", 0.6063, 0.7879, 0.6875], ["Nb", 0.944, 0.5824, 0.8768], ["O", 0.1598, 0.8224, 0.9637], ["Nb", 0.3675, 0.1522, 0.7607], ["Nb", 0.5097, 0.1888, 0.9406], ["O", 0.3651, 0.7352, 0.7879], ["O", 0.1582, 0.019, 0.9192], ["O", 0.5762, 0.8338, 0.9165], ["Nb", 0.6841, 0.0155, 0.9375], ["O", 0.9894, 0.0209, 0.6795], ["Nb", 0.9836, 0.9429, 0.8579], ["O", 0.351, 0.1587, 0.9651], ["O", 0.495, 0.0859, 0.7675], ["O", 0.221, 0.5718, 0.9186], ["O", 0.4784, 0.4867, 0.6287], ["Nb", 0.051, 0.9094, 0.6592], ["Ti", 0.8716, 0.6496, 0.7471], ["O", 0.9982, 0.523, 0.6293], ["O", 0.6737, 0.871, 0.9656], ["O", 0.8893, 0.6544, 0.7887], ["Ti", 0.6288, 0.9337, 0.6618], ["O", 0.0507, 0.1262, 0.881], ["Nb", 0.6573, 0.799, 0.8838], ["Nb", 0.2112, 0.2837, 0.8204], ["O", 0.1537, 0.676, 0.6884], ["O", 0.0778, 0.6877, 0.7528], ["Nb", 0.9881, 0.853, 0.9351], ["O", 0.2702, 0.3476, 0.9117], ["Nb", 0.5606, 0.686, 0.722], ["O", 0.2954, 0.6597, 0.6292], ["O", 0.06, 0.2854, 0.8391], ["O", 0.9384, 0.7516, 0.8588], ["Ti", 0.6172, 0.3952, 0.7081], ["Ti", 0.2725, 0.0332, 0.8299], ["Nb", 0.1663, 0.8075, 0.7196], ["O", 0.9771, 0.787, 0.7191], ["Ti", 0.1627, 0.5604, 0.6605], ["O", 0.0346, 0.3665, 0.6735], ["Nb", 0.9936, 0.1866, 0.6584], ["O", 0.2014, 0.9928, 0.8665], ["O", 0.8585, 0.6975, 0.9627], ["O", 0.5735, 0.6174, 0.8777], ["O", 0.3186, 0.5502, 0.6774], ["O", 0.2247, 0.0061, 0.74], ["O", 0.7918, 0.0826, 0.6739], ["O", 0.706, 0.6755, 0.7397], ["O", 0.0057, 0.0118, 0.6272], ["O", 0.5904, 0.105, 0.9169], ["O", 0.3133, 0.6598, 0.9659], ["Nb", 0.2583, 0.1866, 0.8937], ["O", 0.8597, 0.8446, 0.9064], ["O", 0.656, 0.332, 0.9639], ["O", 0.6074, 0.8611, 0.7439], ["O", 0.9947, 0.985, 0.9646], ["O", 0.3395, 0.4893, 0.8152], ["O", 0.5122, 0.0178, 0.965], ["O", 0.1674, 0.3406, 0.6287], ["O", 0.0144, 0.5787, 0.8364], ["O", 0.4492, 0.2428, 0.9077], ["O", 0.5113, 0.0147, 0.6287], ["O", 0.4862, 0.9637, 0.6799], ["O", 0.767, 0.1827, 0.8526], ["Nb", 0.6017, 0.0179, 0.8375], ["Ti", 0.1473, 0.6511, 0.9422], ["O", 0.8264, 0.1023, 0.9073], ["O", 0.356, 0.1609, 0.6293], ["O", 0.3495, 0.8481, 0.7355], ["O", 0.9344, 0.7237, 0.6659], ["Ti", 0.3038, 0.4822, 0.9411], ["Nb", 0.4116, 0.0669, 0.6612], ["Nb", 0.0603, 0.6638, 0.8001], ["O", 0.1692, 0.352, 0.9652], ["O", 0.2277, 0.9606, 0.682], ["O", 0.1953, 0.8609, 0.8096], ["O", 0.8039, 0.9338, 0.8534], ["Nb", 0.2708, 0.516, 0.7789], ["O", 0.7925, 0.6418, 0.6241], ["O", 0.2203, 0.2534, 0.6738], ["O", 0.1634, 0.8656, 0.6279], ["O", 0.1797, 0.3091, 0.7788], ["O", 0.8748, 0.1818, 0.6258], ["O", 0.8168, 0.1596, 0.9651], ["O", 0.4696, 0.3141, 0.7391], ["O", 0.0337, 0.6969, 0.914], ["O", 0.7633, 0.4774, 0.8814], ["O", 0.3225, 0.1826, 0.7997]]}, "structure_after_r2scan": {"lattice_angstrom": [[9.228, 5.328, 0.0], [-9.228, 5.328, 0.0], [0.0, 0.0, 46.249]], "sites_fractional": [["Si", 0.0001, 0.5034, 0.5927], ["Si", 0.17, 0.8416, 0.5926], ["Si", 0.0003, 0.0028, 0.5918], ["Si", 0.1688, 0.3372, 0.5926], ["Si", 0.3272, 0.6647, 0.5939], ["Si", 0.3373, 0.1707, 0.5943], ["Si", 0.4972, 0.4988, 0.5928], ["Si", 0.6638, 0.8354, 0.5933], ["Si", 0.5008, 0.005, 0.5913], ["Si", 0.6703, 0.3391, 0.592], ["Si", 0.8333, 0.6704, 0.5913], ["Si", 0.8383, 0.1683, 0.5922], ["C", 0.1657, 0.6709, 0.5796], ["C", 0.3351, 0.0053, 0.5786], ["C", 0.1692, 0.1699, 0.5798], ["C", 0.3336, 0.5027, 0.579], ["C", 0.4965, 0.8336, 0.5801], ["C", 0.5013, 0.3349, 0.5792], ["C", 0.6643, 0.6682, 0.5798], ["C", 0.8321, 0.9995, 0.5787], ["C", 0.6709, 0.1707, 0.5794], ["C", 0.8358, 0.5044, 0.5782], ["C", 0.0011, 0.8368, 0.5787], ["C", 0.0024, 0.3377, 0.5792], ["Si", 0.1663, 0.6674, 0.5385], ["Si", 0.3334, 0.0012, 0.5381], ["Si", 0.1677, 0.1674, 0.5385], ["Si", 0.3334, 0.5006, 0.5383], ["Si", 0.4988, 0.8327, 0.5386], ["Si", 0.4998, 0.3331, 0.5383], ["Si", 0.6657, 0.6668, 0.5385], ["Si", 0.8328, 0.9994, 0.5381], ["Si", 0.6677, 0.1675, 0.5383], ["Si", 0.8341, 0.5007, 0.5378], ["Si", 0.0003, 0.8338, 0.538], ["Si", 0.0006, 0.3344, 0.5382], ["C", 0.1667, 0.5, 0.5246], ["C", 0.3333, 0.8333, 0.5246], ["C", 0.1667, 1.0, 0.5246], ["C", 0.3333, 0.3333, 0.5246], ["C", 0.5, 0.6667, 0.5246], ["C", 0.5, 0.1667, 0.5246], ["C", 0.6667, 0.5, 0.5246], ["C", 0.8333, 0.8333, 0.5246], ["C", 0.6667, 1.0, 0.5246], ["C", 0.8333, 0.3333, 0.5246], ["C", 0.0, 0.6667, 0.5246], ["C", 0.0, 0.1667, 0.5246], ["Si", 0.1667, 0.5, 0.4837], ["Si", 0.3333, 0.8333, 0.4837], ["Si", 0.1667, 1.0, 0.4837], ["Si", 0.3333, 0.3333, 0.4837], ["Si", 0.5, 0.6667, 0.4837], ["Si", 0.5, 0.1667, 0.4837], ["Si", 0.6667, 0.5, 0.4837], ["Si", 0.8333, 0.8333, 0.4837], ["Si", 0.6667, 1.0, 0.4837], ["Si", 0.8333, 0.3333, 0.4837], ["Si", 0.0, 0.6667, 0.4837], ["Si", 0.0, 0.1667, 0.4837], ["C", 0.1667, 0.6667, 0.47], ["C", 0.3333, 0.0, 0.47], ["C", 0.1667, 0.1667, 0.47], ["C", 0.3333, 0.5, 0.47], ["C", 0.5, 0.8333, 0.47], ["C", 0.5, 0.3333, 0.47], ["C", 0.6667, 0.6667, 0.47], ["C", 0.8333, 0.0, 0.47], ["C", 0.6667, 0.1667, 0.47], ["C", 0.8333, 0.5, 0.47], ["C", 0.0, 0.8333, 0.47], ["C", 0.0, 0.3333, 0.47], ["Si", 0.1667, 0.6667, 0.4292], ["Si", 0.3333, 0.0, 0.4292], ["Si", 0.1667, 0.1667, 0.4292], ["Si", 0.3333, 0.5, 0.4292], ["Si", 0.5, 0.8333, 0.4292], ["Si", 0.5, 0.3333, 0.4292], ["Si", 0.6667, 0.6667, 0.4292], ["Si", 0.8333, 0.0, 0.4292], ["Si", 0.6667, 0.1667, 0.4292], ["Si", 0.8333, 0.5, 0.4292], ["Si", 0.0, 0.8333, 0.4292], ["Si", 0.0, 0.3333, 0.4292], ["C", 1.0, 0.5, 0.4157], ["C", 0.1667, 0.8333, 0.4157], ["C", 0.0, 0.0, 0.4157], ["C", 0.1667, 0.3333, 0.4157], ["C", 0.3333, 0.6667, 0.4157], ["C", 0.3333, 0.1667, 0.4157], ["C", 0.5, 0.5, 0.4157], ["C", 0.6667, 0.8333, 0.4157], ["C", 0.5, 1.0, 0.4157], ["C", 0.6667, 0.3333, 0.4157], ["C", 0.8333, 0.6667, 0.4157], ["C", 0.8333, 0.1667, 0.4157], ["Si", 1.0, 0.5, 0.3748], ["Si", 0.1667, 0.8333, 0.3748], ["Si", 0.0, 0.0, 0.3748], ["Si", 0.1667, 0.3333, 0.3748], ["Si", 0.3333, 0.6667, 0.3748], ["Si", 0.3333, 0.1667, 0.3748], ["Si", 0.5, 0.5, 0.3748], ["Si", 0.6667, 0.8333, 0.3748], ["Si", 0.5, 1.0, 0.3748], ["Si", 0.6667, 0.3333, 0.3748], ["Si", 0.8333, 0.6667, 0.3748], ["Si", 0.8333, 0.1667, 0.3748], ["C", 0.1667, 0.6667, 0.3611], ["C", 0.3333, 0.0, 0.3611], ["C", 0.1667, 0.1667, 0.3611], ["C", 0.3333, 0.5, 0.3611], ["C", 0.5, 0.8333, 0.3611], ["C", 0.5, 0.3333, 0.3611], ["C", 0.6667, 0.6667, 0.3611], ["C", 0.8333, 0.0, 0.3611], ["C", 0.6667, 0.1667, 0.3611], ["C", 0.8333, 0.5, 0.3611], ["C", 0.0, 0.8333, 0.3611], ["C", 0.0, 0.3333, 0.3611], ["H", 0.1667, 0.6667, 0.338], ["H", 0.3333, 0.0, 0.338], ["H", 0.1667, 0.1667, 0.338], ["H", 0.3333, 0.5, 0.338], ["H", 0.5, 0.8333, 0.338], ["H", 0.5, 0.3333, 0.338], ["H", 0.6667, 0.6667, 0.338], ["H", 0.8333, 0.0, 0.338], ["H", 0.6667, 0.1667, 0.338], ["H", 0.8333, 0.5, 0.338], ["H", 0.0, 0.8333, 0.338], ["H", 0.0, 0.3333, 0.338], ["Si", 0.9999, 0.497, 0.0006], ["Si", 0.1637, 0.8271, 0.9997], ["Si", 0.998, 0.9936, 0.9995], ["Si", 0.1657, 0.3322, 0.0003], ["Si", 0.331, 0.6642, 0.0009], ["Si", 0.3347, 0.163, 0.9999], ["Si", 0.4932, 0.4982, 0.998], ["Si", 0.6679, 0.8356, 0.0001], ["Si", 0.4997, 0.998, 0.0007], ["Si", 0.6657, 0.3328, 0.0003], ["Si", 0.8343, 0.6662, 0.999], ["Si", 0.8325, 0.1638, 0.0005], ["C", 0.165, 0.6641, 0.0143], ["C", 0.3312, 0.9953, 0.0133], ["C", 0.1663, 0.1636, 0.012], ["C", 0.3314, 0.4983, 0.0141], ["C", 0.4992, 0.8318, 0.0136], ["C", 0.4989, 0.3338, 0.0128], ["C", 0.6647, 0.6644, 0.0115], ["C", 0.8355, 0.9994, 0.014], ["C", 0.6661, 0.1662, 0.0138], ["C", 0.8327, 0.4987, 0.0127], ["C", 0.9998, 0.8304, 0.0139], ["C", 0.9986, 0.3304, 0.0136], ["Si", 0.1663, 0.6664, 0.0547], ["Si", 0.3326, 0.9987, 0.0543], ["Si", 0.1665, 0.1659, 0.0539], ["Si", 0.3332, 0.4997, 0.0545], ["Si", 0.4997, 0.833, 0.0544], ["Si", 0.4997, 0.3338, 0.054], ["Si", 0.6661, 0.6659, 0.0535], ["Si", 0.8341, 0.9999, 0.0545], ["Si", 0.6665, 0.1666, 0.0545], ["Si", 0.8331, 0.4999, 0.0541], ["Si", 0.9999, 0.8327, 0.0544], ["Si", 0.9998, 0.3328, 0.0545], ["C", 0.1667, 0.5, 0.0679], ["C", 0.3333, 0.8333, 0.0679], ["C", 0.1667, 1.0, 0.0679], ["C", 0.3333, 0.3333, 0.0679], ["C", 0.5, 0.6667, 0.0679], ["C", 0.5, 0.1667, 0.0679], ["C", 0.6667, 0.5, 0.0679], ["C", 0.8333, 0.8333, 0.0679], ["C", 0.6667, 1.0, 0.0679], ["C", 0.8333, 0.3333, 0.0679], ["C", 0.0, 0.6667, 0.0679], ["C", 0.0, 0.1667, 0.0679], ["Si", 0.1667, 0.5, 0.1089], ["Si", 0.3333, 0.8333, 0.1089], ["Si", 0.1667, 1.0, 0.1089], ["Si", 0.3333, 0.3333, 0.1089], ["Si", 0.5, 0.6667, 0.1089], ["Si", 0.5, 0.1667, 0.1089], ["Si", 0.6667, 0.5, 0.1089], ["Si", 0.8333, 0.8333, 0.1089], ["Si", 0.6667, 1.0, 0.1089], ["Si", 0.8333, 0.3333, 0.1089], ["Si", 0.0, 0.6667, 0.1089], ["Si", 0.0, 0.1667, 0.1089], ["C", 0.1667, 0.6667, 0.1225], ["C", 0.3333, 0.0, 0.1225], ["C", 0.1667, 0.1667, 0.1225], ["C", 0.3333, 0.5, 0.1225], ["C", 0.5, 0.8333, 0.1225], ["C", 0.5, 0.3333, 0.1225], ["C", 0.6667, 0.6667, 0.1225], ["C", 0.8333, 0.0, 0.1225], ["C", 0.6667, 0.1667, 0.1225], ["C", 0.8333, 0.5, 0.1225], ["C", 0.0, 0.8333, 0.1225], ["C", 0.0, 0.3333, 0.1225], ["Si", 0.1667, 0.6667, 0.1633], ["Si", 0.3333, 0.0, 0.1633], ["Si", 0.1667, 0.1667, 0.1633], ["Si", 0.3333, 0.5, 0.1633], ["Si", 0.5, 0.8333, 0.1633], ["Si", 0.5, 0.3333, 0.1633], ["Si", 0.6667, 0.6667, 0.1633], ["Si", 0.8333, 0.0, 0.1633], ["Si", 0.6667, 0.1667, 0.1633], ["Si", 0.8333, 0.5, 0.1633], ["Si", 0.0, 0.8333, 0.1633], ["Si", 0.0, 0.3333, 0.1633], ["C", 1.0, 0.5, 0.1768], ["C", 0.1667, 0.8333, 0.1768], ["C", 0.0, 0.0, 0.1768], ["C", 0.1667, 0.3333, 0.1768], ["C", 0.3333, 0.6667, 0.1768], ["C", 0.3333, 0.1667, 0.1768], ["C", 0.5, 0.5, 0.1768], ["C", 0.6667, 0.8333, 0.1768], ["C", 0.5, 1.0, 0.1768], ["C", 0.6667, 0.3333, 0.1768], ["C", 0.8333, 0.6667, 0.1768], ["C", 0.8333, 0.1667, 0.1768], ["Si", 1.0, 0.5, 0.2178], ["Si", 0.1667, 0.8333, 0.2178], ["Si", 0.0, 0.0, 0.2178], ["Si", 0.1667, 0.3333, 0.2178], ["Si", 0.3333, 0.6667, 0.2178], ["Si", 0.3333, 0.1667, 0.2178], ["Si", 0.5, 0.5, 0.2178], ["Si", 0.6667, 0.8333, 0.2178], ["Si", 0.5, 1.0, 0.2178], ["Si", 0.6667, 0.3333, 0.2178], ["Si", 0.8333, 0.6667, 0.2178], ["Si", 0.8333, 0.1667, 0.2178], ["C", 0.1667, 0.6667, 0.2314], ["C", 0.3333, 0.0, 0.2314], ["C", 0.1667, 0.1667, 0.2314], ["C", 0.3333, 0.5, 0.2314], ["C", 0.5, 0.8333, 0.2314], ["C", 0.5, 0.3333, 0.2314], ["C", 0.6667, 0.6667, 0.2314], ["C", 0.8333, 0.0, 0.2314], ["C", 0.6667, 0.1667, 0.2314], ["C", 0.8333, 0.5, 0.2314], ["C", 0.0, 0.8333, 0.2314], ["C", 0.0, 0.3333, 0.2314], ["H", 0.1667, 0.6667, 0.2545], ["H", 0.3333, 0.0, 0.2545], ["H", 0.1667, 0.1667, 0.2545], ["H", 0.3333, 0.5, 0.2545], ["H", 0.5, 0.8333, 0.2545], ["H", 0.5, 0.3333, 0.2545], ["H", 0.6667, 0.6667, 0.2545], ["H", 0.8333, 0.0, 0.2545], ["H", 0.6667, 0.1667, 0.2545], ["H", 0.8333, 0.5, 0.2545], ["H", 0.0, 0.8333, 0.2545], ["H", 0.0, 0.3333, 0.2545], ["O", 0.5177, 0.7772, 0.8608], ["O", 0.2985, 0.2096, 0.8518], ["Nb", 0.4342, 0.7927, 0.7636], ["Nb", 0.3426, 0.3478, 0.6573], ["O", 0.7474, 0.3702, 0.7353], ["Nb", 0.9219, 0.1703, 0.872], ["O", 0.4634, 0.4909, 0.9627], ["O", 0.9794, 0.3548, 0.8826], ["O", 0.4421, 0.9869, 0.8368], ["O", 0.5678, 0.8644, 0.7994], ["O", 0.0631, 0.9723, 0.8243], ["O", 0.746, 0.4339, 0.6814], ["O", 0.5052, 0.1666, 0.6833], ["O", 0.6904, 0.3644, 0.6269], ["Ti", 0.8343, 0.5135, 0.6479], ["O", 0.0101, 0.4994, 0.9651], ["O", 0.6535, 0.838, 0.6288], ["O", 0.3314, 0.4703, 0.7391], ["O", 0.0443, 0.4039, 0.7843], ["O", 0.4778, 0.4046, 0.6909], ["O", 0.5974, 0.7184, 0.6882], ["Nb", 0.9546, 0.5358, 0.8792], ["O", 0.1521, 0.8068, 0.9637], ["Nb", 0.351, 0.0736, 0.7599], ["Nb", 0.5158, 0.1778, 0.9413], ["O", 0.2826, 0.6342, 0.7838], ["O", 0.1575, 0.9862, 0.9194], ["O", 0.5752, 0.8236, 0.917], ["Nb", 0.6953, 0.0085, 0.9378], ["O", 0.9496, 0.9551, 0.6795], ["Nb", 0.9722, 0.8799, 0.8592], ["O", 0.356, 0.1551, 0.9647], ["O", 0.4694, 0.9948, 0.7654], ["O", 0.2135, 0.5397, 0.9188], ["O", 0.4773, 0.4781, 0.628], ["Nb", 0.0302, 0.872, 0.6578], ["Ti", 0.8583, 0.5554, 0.7473], ["O", 0.9943, 0.5038, 0.6293], ["O", 0.6774, 0.8617, 0.9656], ["O", 0.8913, 0.5739, 0.7877], ["Ti", 0.6156, 0.8702, 0.6657], ["O", 0.0404, 0.0731, 0.8796], ["Nb", 0.6476, 0.7499, 0.8897], ["Nb", 0.193, 0.2069, 0.8182], ["O", 0.148, 0.6265, 0.6851], ["O", 0.0505, 0.5863, 0.7446], ["Nb", 0.9887, 0.8274, 0.9372], ["O", 0.258, 0.3033, 0.9117], ["Nb", 0.516, 0.5771, 0.7169], ["O", 0.2971, 0.6439, 0.6289], ["O", 0.0439, 0.2172, 0.8359], ["O", 0.9395, 0.6933, 0.8593], ["Ti", 0.6054, 0.3361, 0.7078], ["Ti", 0.2573, 0.9578, 0.8294], ["Nb", 0.1281, 0.7384, 0.7158], ["O", 0.9449, 0.721, 0.7254], ["Ti", 0.1668, 0.5151, 0.6573], ["O", 0.017, 0.3245, 0.673], ["Nb", 0.9644, 0.1431, 0.6591], ["O", 0.1943, 0.9422, 0.867], ["O", 0.8532, 0.6792, 0.9637], ["O", 0.5494, 0.5652, 0.8935], ["O", 0.3109, 0.4923, 0.6748], ["O", 0.2024, 0.9322, 0.7397], ["O", 0.7678, 0.0357, 0.6764], ["O", 0.6562, 0.5514, 0.7327], ["O", 0.9991, 0.0027, 0.6275], ["O", 0.6171, 0.1114, 0.9178], ["O", 0.3171, 0.6561, 0.9656], ["Nb", 0.2523, 0.1458, 0.8929], ["O", 0.8587, 0.8031, 0.9069], ["O", 0.6575, 0.3272, 0.964], ["O", 0.5509, 0.7407, 0.7444], ["O", 0.993, 0.9685, 0.9641], ["O", 0.3107, 0.4101, 0.8077], ["O", 0.5107, 0.0094, 0.9646], ["O", 0.1728, 0.341, 0.6284], ["O", 0.028, 0.5306, 0.8373], ["O", 0.4425, 0.2037, 0.9062], ["O", 0.4989, 0.0219, 0.6263], ["O", 0.453, 0.8883, 0.6746], ["O", 0.7527, 0.1012, 0.8496], ["Nb", 0.5797, 0.9302, 0.8363], ["Ti", 0.1529, 0.6318, 0.943], ["O", 0.8333, 0.065, 0.9076], ["O", 0.3463, 0.1778, 0.6305], ["O", 0.3145, 0.7732, 0.732], ["O", 0.9572, 0.6915, 0.672], ["Ti", 0.3025, 0.4511, 0.9389], ["Nb", 0.3916, 0.0108, 0.6599], ["Nb", 0.0633, 0.5841, 0.7996], ["O", 0.168, 0.3396, 0.9648], ["O", 0.2076, 0.9266, 0.6813], ["O", 0.1822, 0.7947, 0.8082], ["O", 0.788, 0.8586, 0.855], ["Nb", 0.2157, 0.4076, 0.7729], ["O", 0.8379, 0.6724, 0.6269], ["O", 0.1715, 0.1937, 0.6711], ["O", 0.1794, 0.8681, 0.6279], ["O", 0.1408, 0.2075, 0.7759], ["O", 0.8615, 0.1647, 0.6268], ["O", 0.8214, 0.1538, 0.9652], ["O", 0.4508, 0.2355, 0.7385], ["O", 0.0348, 0.6646, 0.9144], ["O", 0.7743, 0.4347, 0.8848], ["O", 0.3096, 0.1077, 0.7995]]}, "definitions": "The barrier for holes is the channel's valence edge less the insulator's, and that for electrons is the insulator's conduction edge less the channel's. By our own rule, the glass's valence edge passes over one filled level for every 20 anions, which in oxides usually puts it 0.2 to 0.7 eV under the highest, and with nitrogen can put it further. Its conduction edge passes over up to as many empty levels that are spread over fewer than ten atoms.", "run_times": ["r²SCAN and HSE06 on the channel's crystal (8 atoms): 8 s on 16 vCPUs (Intel Xeon).", "melt, quench and vibrations of the glass with PET-MAD, 6 runs (104 atoms): 1,770 to 3,631 s each on 4 vCPUs (AMD EPYC).", "r²SCAN relaxation of the glass in the DFT code, 6 runs (104 atoms): 393 to 1,127 s each on 16 vCPUs (AMD EPYC, Intel Xeon).", "levels of the glass in the DFT code, once with HSE06 and twice with dielectric-dependent PBE0, 6 runs (104 atoms): 400 to 1,163 s each on 16 vCPUs (AMD EPYC, Intel Xeon).", "melt and quench of the insulator on the channel with PET-MAD, 10 runs (274 atoms): 1,018 to 2,851 s each on 16 vCPUs (AMD EPYC, Intel Xeon).", "r²SCAN relaxation of the stack in the DFT code, 10 runs (370 atoms): 325 to 964 s each on 16 vCPUs (Intel Xeon)."]}